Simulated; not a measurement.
{"formula": "Eu3NpO7", "space_group": "P-1", "property": "orbital make-up of the electronic states", "method": {"name": "r²SCAN, with Löwdin's projections of the states", "program": "our DFT code", "known_error": "In our tests on 61 crystals, our DFT code and VASP agreed within 0.05 eV on a centre and 1 point on a share nine times in ten, but another choice of orbitals often changes a share by 10 to 60% of itself, and typically moves a centre by 0.1 eV, or by 0.3 for an early metal's d and 0.7 for a metal's p."}, "notes": ["Our DFT code projects the states on free atoms' orbitals, made orthogonal by Löwdin's method, and our own script averages over energy, so counts and shares are approximate.", "A shell's centre is the mean energy of the middle 80% of its filled states, over all its element's atoms, and its marks are the means around their 10% and 90% points. Its count includes its share of the bonds, so a formally empty shell has one too.", "What a shell has below the lowest energy that is counted, as in the 2s bands of N, O and F, is left out, so its count can be short.", "Energies are from the Fermi level, and states are counted down to −12 eV. A shell may have gaps between its marks, so its centre is a mean and needn't be a level. Weight in a distant band can pull a mark far out, and the centre too.", "In reality the 5f states of Np are much changed by spin–orbit coupling and by correlation, which are left out, so their figures are only a rough guide.", "Densities of states are of both spins, and are converged to about 5%, except beside narrow peaks and in dips. Those at the Fermi level are averaged over about 0.1 eV, so beside a steep edge they take in its tail.", "The rest of the states lies in shells that aren't named, such as most elements' outer s, or in no orbital, as between the atoms. Most metals' empty p shells aren't projected on, so their neighbours' counts and shares take in part of that weight.", "The d shells of Eu and Np are wide enough to take in part of the neighbours' states, so their weight in the filled states and at the Fermi level can be too high.", "These states are calculated without spin–orbit coupling, which would split Eu 4f.", "The remaining notes are on the crystal's structure and ground state.", "r²SCAN can make the volume of a compound of divalent Eu 5% too small. It also binds trivalent Eu too weakly, by about 0.6 eV for each Eu atom beyond its usual error, in our test against measurement.", "A partly filled 5f shell has several states in r²SCAN, and a calculation can end in one that is up to 0.1 eV per atom above the lowest, with another gap and another ranking of the magnetic orders.", "The ground state's moments on neptunium are the spins alone, without the orbital moments that spin–orbit coupling brings. The real moments on neptunium, and their order, may be quite different, or they may vanish.", "r²SCAN can give a metal moments that are too large, or that the real one lacks, and can choose the wrong order."], "caution": "The crystal's structure or ground state is in some doubt; see the notes after the results.", "values": {"filled_shells": {"Eu 5d": {"electrons_per_atom": 1.0, "centre_eV": -4.02, "lower_mark_eV": -5.5, "upper_mark_eV": -2.7}, "Eu 4f": {"electrons_per_atom": 6.4, "centre_eV": -0.94, "lower_mark_eV": -1.8, "upper_mark_eV": -0.5}, "Np 6d": {"electrons_per_atom": 1.6, "centre_eV": -5.38, "lower_mark_eV": -6.0, "upper_mark_eV": -4.2}, "Np 5f": {"electrons_per_atom": 3.6, "centre_eV": -3.21, "lower_mark_eV": -4.9, "upper_mark_eV": -1.4}, "O 2p": {"electrons_per_atom": 4.6, "centre_eV": -3.9, "lower_mark_eV": -5.5, "upper_mark_eV": -2.5}}, "states_at_the_fermi_level_per_eV_per_atom": 0.9, "mean_states_per_eV_per_atom_in_ranges_from_the_fermi_level": {"−1.5 to 0 eV": 1.13, "−0.3 to 0 eV": 0.29, "0 to 0.3 eV": 0.62, "0 to 1.5 eV": 0.64}, "shares_at_the_fermi_level_percent": {"Eu 4f": 89, "O 2p": 5, "Np 5f": 3, "Eu 5d": 1, "the rest": 1}, "states_at_the_fermi_level_per_eV_per_atom_of_its_element": {"Eu 5d": 0.042, "Eu 4f": 2.94, "Np 6d": 0.008, "Np 5f": 0.33, "O 2p": 0.073}}, "structure": {"cell": {"a": 6.592, "b": 6.651, "c": 7.978, "alpha": 89.69, "beta": 72.7, "gamma": 81.81}, "sites": [["Eu", "2i", 0.003, 0.5389, 0.2482], ["Eu", "2i", 0.4656, 0.2772, 0.3803], ["Eu", "2i", 0.4837, 0.2626, 0.8864], ["Np", "1a", 0, 0, 0], ["Np", "1b", 0, 0, 0.5], ["O", "2i", 0.0604, 0.2842, 0.0175], ["O", "2i", 0.0669, 0.29, 0.4536], ["O", "2i", 0.0937, 0.8867, 0.2251], ["O", "2i", 0.3078, 0.9336, 0.4722], ["O", "2i", 0.3281, 0.9368, 0.8795], ["O", "2i", 0.3566, 0.4345, 0.6659], ["O", "2i", 0.3603, 0.4481, 0.1554]], "relaxed_in": "r²SCAN", "starting_structure": "a guess, made by putting other elements into another crystal's structure, and relaxing or resizing it with learned potentials"}, "ground_state": {"method": "r²SCAN", "program": "our DFT code", "energy_above_hull_meV_per_atom": 0, "magnetic_order": "ferrimagnetic"}, "notes_on_the_results": {"notes": ["Within 1.5 eV of the Fermi level the density of states, per eV and atom and averaged over about 0.1 eV, is highest (2.78) at −0.70 eV. It stays above half of that from −0.88 to −0.58 eV. Unaveraged, it is under 0.002, as in a gap or a very light band, from about −0.37 to −0.12 eV.", "The remaining notes are on the crystal's structure and ground state.", "Its Eu has a moment of about 6 μB, which marks it as trivalent, or nearly so. The real trivalent ion has no moment in its ground state, since its orbital moment, which is left out here, cancels its spin. r²SCAN also puts its one empty majority-spin 4f level at or just above the Fermi level, which closes any real gap or makes it far too narrow.", "The ground state's Fermi level lies less than 0.1 eV above a gap of about 0.3 eV, with 2 electrons between them for every 22 atoms. r²SCAN puts europium's filled 4f states too high, which often closes a gap, and then makes its magnetic order unreliable. In that functional the crystal's electrons nearly fill whole bands, so the real one may well be a semiconductor. r²SCAN puts the filled 5f levels of neptunium too high and the empty ones too low, which can close a gap, and then makes its magnetic order unreliable. Such salts are usually insulators, so the real crystal may well have a gap."]}, "run_times": {"this_property": ["Our DFT code, r²SCAN single point with density of states (22 atoms, 180 k-points, 990-point k-mesh for the density of states, spin-polarised): 14 min on 16 vCPUs (Intel Xeon)."]}}